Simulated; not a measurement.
{"formula": "Ra2CrUO6", "space_group": "Fm-3m", "property": "magnetic ground state among collinear orders", "method": {"name": "r²SCAN+U (U = 1 eV on Cr and 1 eV on uranium)", "program": "dft", "known_error": "On oxides and halides with a U in our tests, it told rightly whether a magnet has a net moment or is an antiferromagnet in 158 of 184, missed measured ordered moments by 0.3 μB on average, and gave an order to 10 of 11 that really have none."}, "notes": ["The moments are spins alone, and a site's is that within a sphere whose radius is about 0.4 of its atom's shortest bond.", "The values with spin–orbit coupling rest on a further run, with no atom moved and the spins started along c. All the others leave it out. A small change in an actinide's spin doesn't show that the coupling matters little.", "Nearly all the compounds of Ra from which the hull is built are copies of like elements' compounds, so a missing competing phase is likelier than usual.", "The moments on uranium are the spins alone, without the orbital moment, which opposes the spin and is usually as large or larger. The real moments on uranium, and their order, may be quite different, or they may vanish.", "In our tests on oxides, the gap in r²SCAN with a U missed measured ones by 0.5 eV on average, and was about as often too wide as too narrow.", "With spin–orbit coupling a gap in r²SCAN+U is usually too narrow, so it needn't be nearer the real one than the gap without."], "caution": "Some of these results are doubtful; see the notes after them.", "structure": {"cell": {"a": 8.418}, "sites": [["Ra", "8c", 0.25, 0.25, 0.25], ["Cr", "4a", 0, 0, 0], ["U", "4b", 0.5, 0.5, 0.5], ["O", "24e", 0.2429, 0, 0]], "relaxed_in": "r²SCAN+U (U = 1 eV on Cr and 1 eV on uranium)", "starting_structure": "a guess, made by putting other elements into another crystal's structure, with its cell estimated from like compounds, by learned potentials and a fit to DFT's volumes"}, "values": {"magnetic_order": "ferrimagnetic", "kind_of_order_is_decided_in_this_method": false, "net_moment_μB_per_formula_unit": 2.0, "magnetisation_T": 0.16, "site_moments_μB": {"Cr": 2.5, "U": -0.87}, "with_spin_orbit": {"sizes_of_spin_moments_μB": {"Cr": 2.5, "U": 0.82}, "net_spin_moment_μB_per_formula_unit": 2.05}, "without_it_on_the_same_k_points": {"sizes_of_spin_moments_μB": {"Cr": 2.5, "U": 0.87}, "net_spin_moment_μB_per_formula_unit": 2.0}, "list_of_orders": [{"order": "spins opposed in 2/3 of the Cr–U pairs at 4.21 Å", "energy_meV_per_magnetic_atom": -8.0}, {"order": "parallel spins on Cr with U opposed", "energy_meV_per_magnetic_atom": -7.9}, {"order": "spins opposed in half of the Cr–U pairs at 4.21 Å", "energy_meV_per_magnetic_atom": -6.5}, {"order": "spins opposed in 1/3 of the Cr–U pairs at 4.21 Å", "energy_meV_per_magnetic_atom": -5.3}, {"order": "parallel spins", "energy_meV_per_magnetic_atom": 0}]}, "ground_state": {"method": "r²SCAN+U", "program": "dft", "energy_above_hull_meV_per_atom": 0}, "notes_on_the_results": {"notes": ["By their coarse meshes of k-points, the list's energies can be several meV off.", "The magnetic order is undecided, since the lowest states are too close to rank with confidence. One of them has opposed spins and no net moment, and the values are for another. Spins are opposed in all of the Cr–U pairs at 4.21 Å and in none of the Cr–Cr pairs at 5.95 Å. The pairs that O bridges at over 140° are Cr–O–U at 4.21 Å (180°), all opposed.", "No state is clearly lower than this one, of those found from six collinear starts. The list's distances and energies, per Cr or U atom, are from rougher runs with fewer k-points, on the structure relaxed from parallel spins. With the full k-points, and relaxed only where that promised a gain, the best other state lies 0.1 meV per Cr or U atom lower. That is so slight that the state that parallel spins led to is shown by convention. The gap depends on the order: in r²SCAN+U and on the same k-points, another state, with opposed spins and no net moment, has a gap that is 0.30 eV narrower. The list leaves out the state without moments, which lies at +1950.", "The electrons with a U may settle in several states, and this is the lowest that a search found in this cell."]}}